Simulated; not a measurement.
{"material": "amorphous Si₆₀La₃₀P₁₀ oxide", "family": "silicate glasses and oxynitrides", "design": {"base": "Si", "second": "P", "second_percent": 10, "third": "La", "third_percent": 30, "fourth": null, "fourth_percent": 0, "nitrogen": 0}, "nominal_atomic_percent": {"La": 10.34, "O": 65.52, "P": 3.45, "Si": 20.69}, "method": "One cell of this glass, which learned potentials quenched from the melt and DFT then relaxed. One cell's values scatter about the glass's. Springs kept the hot anions from pairing. So fast a quench leaves more disorder than a real glass has, and the composition may really crystallise or unmix. VASP then calculated the cells in r²SCAN+rVV10 at one k-point, without spin. A cell counts as relaxed if no force is over 0.15 eV/Å. A learned potential proposes how the ions follow a strain or a field, and directions in which it slides are pinned. That can leave one cell's modulus a fifth too high. The moduli are Voigt's averages, an upper bound. Neighbours are counted within 1.32 times the cation's usual distance to its three nearest anions, and their means are over the cations. The mean bond length averages each kind of bond's median. The formation energy is from the elements' crystals and molecules, whose runs had their own cutoff and k-meshes, with no correction. The electrons' responses are plain r²SCAN's. The spectrum is of independent electrons on a finer mesh, with the empty bands raised by HSE06's shift. Tauc's line is fitted where α is 30,000 to 200,000 per cm, and no gap is given where it ends well below the cells' lowest transitions. The index is at 633 nm, from ε∞ in a finite field, with that spectrum's dispersion.", "check_against_measurements": {"summary": "Against measurements on dense films and bulk glasses of oxides and oxynitrides, this method's mean error, and its root-mean-square error in a change, were: density 1% low and 5% (45 cases); Young's modulus 18% low and 21% (29 cases); index 1% high and 3% (34 cases); dielectric constant κ 3% low and 37% (76 cases); Tauc gap 13% low and 23% (31 cases, and 1 with no value). Over amorphous materials of all sorts, they were 1% high and 2% for 50 bond lengths, and 1% high and 13% for 53 coordination numbers. No formation energy or thermal conductivity was compared.", "properties": {"density": {"bar": "met", "least_change_taken_as_resolved": "12%"}, "Young's modulus": {"bar": "missed, with an error in a change of 21% (23% among films), against a bar of 11% and 64% for predicting no change", "least_change_taken_as_resolved": "26%"}, "refractive index": {"bar": "missed, with an error in a change of 4.1% among films, against a bar of 3.5% and 19% for predicting no change", "least_change_taken_as_resolved": "7%"}, "dielectric constant κ": {"bar": "missed, with an error in a change of 37% (45% among films), against a bar of 15% and 90% for predicting no change", "least_change_taken_as_resolved": "57%"}, "Tauc gap": {"bar": "missed, with an error in a change of 23%, against a bar of 9% and 39% for predicting no change", "least_change_taken_as_resolved": "26%"}, "mean bond length": {"bar": "missed, with an error in a change of 2.7% among films, against a bar of 2% and 22% for predicting no change", "least_change_taken_as_resolved": "4%"}, "mean coordination number": {"bar": "missed, with an error in a change of 13% (15% among films), against a bar of 10% and 69% for predicting no change", "least_change_taken_as_resolved": "17%"}}}, "known_limit": "In the comparison with measurements, five of nine films with much La or Zr had a calculated κ of 1.6 to 1.8 times the measured one, though two of LaLuO₃ had a third too little. So a rise in κ that comes from adding either may not be real.", "atoms_in_the_cell": {"La": 10, "O": 67, "P": 4, "Si": 21}, "density_g_per_cm3": 3.685, "youngs_modulus_gpa": 65.587, "mean_coordination": 4.971, "mean_bond_length_angstrom": 2.01, "formation_energy_ev_per_atom": -3.156, "static_dielectric_constant": 8.879, "refractive_index": 1.672, "tauc_gap_ev": 6.461, "bulk_modulus_gpa": 50.553, "shear_modulus_gpa": 25.545, "electronic_dielectric_constant": 2.757, "hse06_gap_between_levels_at_gamma_ev": 6.17, "failures": [], "structure_from_the_learned_potential": {"cubic_cell_side_angstrom": 11.325, "positions_angstrom": {"La": [[1.32, 7.952, 5.212], [3.664, 4.709, 5.465], [5.126, 1.136, 4.988], [0.681, 9.815, 0.557], [9.887, 3.159, 4.775], [8.846, 6.316, 6.648], [8.729, 10.71, 1.349], [6.902, 5.448, 3.413], [8.619, 11.106, 5.594], [2.229, 1.212, 8.616]], "O": [[10.758, 4.215, 6.794], [7.838, 4.356, 5.66], [6.644, 10.902, 4.121], [1.475, 5.031, 1.876], [8.289, 3.645, 2.899], [10.899, 7.578, 7.05], [5.388, 3.169, 6.365], [1.611, 0.694, 3.732], [8.596, 6.894, 4.08], [7.718, 3.069, 7.884], [11.086, 4.924, 3.952], [10.922, 5.925, 0.281], [11.197, 1.046, 5.502], [7.392, 1.797, 5.651], [6.53, 2.576, 10.102], [4.896, 3.937, 3.447], [10.387, 7.747, 9.741], [1.491, 8.032, 8.808], [2.152, 10.507, 10.023], [8.832, 1.174, 3.551], [4.867, 8.523, 6.623], [7.874, 6.336, 8.589], [8.725, 9.452, 3.437], [6.172, 6.632, 1.658], [1.683, 5.705, 6.405], [9.046, 1.623, 9.688], [3.538, 7.16, 4.808], [4.168, 8.342, 1.433], [1.498, 1.243, 1.087], [1.333, 10.299, 5.594], [0.038, 1.175, 8.849], [6.23, 5.212, 10.328], [3.232, 10.745, 1.17], [6.453, 9.348, 1.928], [3.416, 1.426, 10.66], [8.453, 6.567, 11.16], [1.893, 9.037, 2.614], [3.843, 1.827, 2.041], [6.293, 9.309, 8.66], [1.798, 4.415, 10.747], [0.323, 5.712, 8.725], [2.413, 1.168, 6.066], [5.034, 10.452, 10.487], [4.173, 3.708, 9.651], [9.414, 11.148, 7.989], [10.287, 10.931, 10.449], [2.18, 3.782, 4.094], [6.204, 8.289, 10.919], [1.912, 6.964, 11.226], [5.743, 6.119, 5.611], [8.787, 8.66, 5.746], [1.957, 3.789, 8.174], [6.275, 1.95, 2.762], [5.951, 11.002, 6.627], [5.255, 3.655, 0.822], [10.719, 8.152, 4.127], [8.608, 4.203, 10.04], [7.55, 10.387, 10.574], [3.743, 8.376, 9.928], [10.948, 11.306, 2.11], [3.924, 10.416, 8.19], [0.171, 2.707, 2.769], [3.179, 5.987, 9.087], [10.114, 8.46, 0.863], [8.195, 1.545, 1.069], [5.987, 8.245, 4.244], [4.34, 10.077, 3.438]], "P": [[9.214, 8.289, 4.284], [10.026, 0.478, 9.207], [1.271, 0.461, 5.277], [6.346, 9.645, 10.176]], "Si": [[5.537, 3.767, 10.563], [7.951, 2.108, 2.532], [5.292, 9.834, 7.444], [3.358, 9.508, 2.245], [9.943, 7.187, 11.229], [0.044, 7.316, 8.541], [2.771, 4.469, 9.459], [0.634, 1.173, 2.466], [1.154, 5.562, 0.401], [7.017, 3.169, 6.432], [5.04, 2.906, 2.228], [3.092, 1.032, 0.826], [0.944, 4.187, 3.18], [3.62, 9.972, 9.75], [0.765, 4.834, 7.399], [5.949, 9.655, 3.463], [7.782, 5.625, 10.012], [5.015, 7.521, 5.343], [2.574, 7.307, 9.766], [5.742, 8.042, 1.164], [8.005, 2.824, 9.449]]}}, "structure_relaxed_by_dft": {"cubic_cell_side_angstrom": 11.267, "positions_angstrom": {"La": [[1.737, 7.575, 5.138], [3.47, 4.265, 5.247], [5.164, 0.889, 5.24], [0.529, 9.5, 1.737], [10.04, 2.89, 5.59], [8.44, 6.354, 6.398], [8.963, 11.09, 0.641], [7.716, 5.459, 2.284], [8.881, 10.832, 5.569], [1.457, 1.344, 8.465]], "O": [[1.065, 3.356, 6.604], [8.129, 4.056, 6.425], [7.006, 10.678, 4.222], [11.176, 5.324, 2.087], [8.336, 3.601, 3.446], [11.115, 7.569, 6.658], [5.431, 3.215, 6.165], [1.362, 0.576, 3.787], [8.922, 7.326, 2.704], [6.822, 2.782, 8.311], [10.485, 5.015, 4.69], [10.515, 6.072, 10.996], [0.095, 0.603, 5.942], [7.415, 1.545, 6.068], [6.344, 2.618, 10.789], [4.107, 2.642, 3.65], [9.784, 7.472, 8.935], [1.096, 7.527, 9.114], [2.416, 10.603, 8.381], [9.118, 1.237, 3.996], [6.103, 7.661, 6.333], [7.305, 6.088, 8.343], [9.606, 9.756, 2.925], [6.057, 6.789, 1.565], [2.233, 5.721, 6.803], [8.6, 1.556, 9.858], [4.144, 6.503, 4.902], [4.312, 8.751, 1.291], [1.986, 2.086, 1.703], [1.666, 9.973, 5.424], [10.265, 2.058, 8.038], [6.03, 5.222, 10.616], [2.711, 10.848, 1.319], [6.735, 9.453, 1.781], [2.544, 1.272, 10.501], [8.129, 6.743, 10.834], [2.385, 8.934, 3.002], [4.469, 1.509, 1.237], [6.628, 9.103, 8.413], [1.419, 4.564, 0.061], [11.191, 5.376, 8.091], [2.607, 1.01, 5.934], [4.847, 10.375, 9.619], [3.89, 3.734, 10.808], [8.951, 11.171, 7.929], [10.669, 0.29, 9.769], [1.76, 5.239, 3.928], [6.022, 8.42, 10.682], [1.409, 7.162, 0.522], [6.835, 6.009, 4.532], [8.989, 8.426, 4.964], [2.087, 3.955, 8.858], [6.434, 1.793, 3.131], [5.346, 10.249, 6.415], [5.54, 3.848, 1.637], [11.14, 8.002, 3.612], [8.298, 4.215, 10.01], [7.236, 10.586, 10.366], [2.912, 8.807, 10.319], [11.105, 0.583, 1.743], [4.086, 8.521, 7.953], [0.227, 2.984, 3.372], [3.097, 6.117, 10.063], [10.013, 8.709, 0.114], [8.374, 1.742, 1.471], [5.713, 8.337, 3.869], [4.657, 10.542, 3.163]], "P": [[9.625, 8.339, 3.565], [9.637, 0.902, 8.821], [1.454, 0.191, 5.328], [6.229, 9.674, 9.797]], "Si": [[5.427, 3.867, 11.254], [8.108, 2.073, 3.018], [5.492, 8.892, 7.199], [3.529, 9.761, 2.254], [9.619, 7.377, 10.577], [11.159, 7.039, 8.152], [2.642, 4.57, 10.263], [0.75, 1.595, 2.617], [0.499, 5.749, 0.662], [6.948, 2.971, 6.704], [5.103, 2.44, 2.416], [2.937, 1.154, 0.758], [0.306, 4.684, 3.546], [3.462, 9.628, 9.012], [1.288, 4.649, 7.532], [6.142, 9.761, 3.292], [7.425, 5.624, 9.843], [5.646, 7.055, 4.838], [2.156, 7.404, 10.313], [5.821, 8.241, 1.046], [7.548, 2.799, 9.725]]}}, "run_times": ["melt and quench on the learned potential PET-MAD-S 1.6 (with VASP's single points, to correct its pressure), 6 runs (101 to 102 atoms): 3,888 to 6,560 s each on 4 vCPUs (AMD EPYC, Intel Xeon).", "r²SCAN+rVV10 relaxation in VASP, 6 runs (101 to 102 atoms): 327 to 7,518 s each on 16 vCPUs (AMD EPYC, Intel Xeon).", "r²SCAN response to a field in VASP, 4 runs (101 to 102 atoms): 1,160 to 4,040 s each on 16 vCPUs (AMD EPYC, Intel Xeon).", "r²SCAN response to a field in VASP (again, by damped steps, as the Born charges had missed their sum rule), 2 runs (101 to 102 atoms): 2,449 to 3,713 s each on 16 vCPUs (AMD EPYC).", "r²SCAN+rVV10 force constants in VASP, 4 runs (101 to 102 atoms): 761 to 1,357 s each on 16 vCPUs (AMD EPYC).", "r²SCAN+rVV10 elastic constants in VASP, 6 runs (101 to 102 atoms): 1,051 to 1,710 s each on 16 vCPUs (AMD EPYC, Intel Xeon).", "HSE06 levels in VASP, 4 runs (101 to 102 atoms): 239 to 357 s each on 16 vCPUs (AMD EPYC).", "r²SCAN optical spectrum in VASP, 4 runs (101 to 102 atoms): 997 to 1,243 s each on 16 vCPUs (AMD EPYC)."]}